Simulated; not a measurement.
{"formula": "Sc4Ni2RuGa", "space_group": "R-3m", "property": "optical response and colour of a metal", "method": {"name": "r²SCAN", "program": "dft", "known_error": "In our tests on 21 metals, its reflectance near 633 nm missed the measured one by 4 percentage points in the median, but by 19 to 28 in copper, TiN and AuAl₂, and in an earlier test by 38 in VN."}, "notes": ["The spectrum is that of independent particles, without local fields or spin–orbit coupling. The free electrons' damping isn't calculated, but taken as 0.1 eV. The transitions between bands are smeared by 0.1 eV, and their lifetimes, which would smooth peaks and dips, are left out.", "A reflectance is a flat surface's at normal incidence, and the colour is that of its mirror reflection in daylight. They and ε are means over polarisations. The film is free-standing and has that mean ε, and the sunlight is AM1.5G. The sphere is far smaller than the wavelength, and a value for a range is a mean over photon energy. The dip is the lowest clear local minimum from 390 to 750 nm, and its place is only rough.", "These are the figures of the magnetic order that is given, and can change much with that order. The plasma energy and colour can be far off if the moments are false.", "The lowest plasmon is taken as the first energy at which ε₁ rises through zero with an ε₂ under 2, or under 5 if that zero is sharp. The strongest peak of energy loss can lie far higher. Over 8 eV ε₁ often grazes zero, so the plasmon can be many eV wide, and another zero could have counted. Its energy hasn't been tested against measurement."], "caution": "The crystal's structure or ground state is in some doubt; see the notes after the results.", "values": {"unscreened_plasma_energy_of_free_electrons_eV": 3.97, "least_unscreened_plasma_energy_over_polarisations_eV": 3.88, "polarisation_of_plasmon_and_onset": "none, as they are those of the mean ε", "lowest_plasmon_eV": 13.59, "interband_onset_eV": null, "reflectance_percent": {"450 nm": 43, "550 nm": 41, "633 nm": 38, "650 nm": 38}, "permittivity_at_633_nm": {"ε1": 3.8, "ε2": 10}, "dip_in_reflectance": {"wavelength_nm": 640, "reflectance_percent": 38}, "interband_ε2": {"0.5 eV": 96, "0.75 eV": 52, "1 eV": 24, "1.25 eV": 15, "1.5 eV": 9.4, "2 eV": 11, "3 eV": 12, "5 eV": 11}, "colour_CIELAB": {"L*": 70, "a*": -3, "b*": -2, "C*": 4}, "sunlight_absorbed_by_an_opaque_piece_percent": 44, "daylight_through_a_10_nm_film_percent": 34, "width_of_hyperbolic_range_eV": 0.0, "absorption_of_a_small_sphere_in_water_um2_per_um3": {"400 to 700 nm": 15, "700 to 1350 nm": 9.4}, "mean_interband_ε2_from_800_to_2500_nm": 34}, "structure": {"cell": {"a": 4.538, "c": 22.385}, "sites": [["Sc", "6c", 0, 0, 0.1207], ["Sc", "6c", 0, 0, 0.372], ["Ni", "6c", 0, 0, 0.2504], ["Ru", "3a", 0, 0, 0], ["Ga", "3b", 0, 0, 0.5]], "relaxed_in": "r²SCAN", "starting_structure": "a calculated one from the Alexandria database"}, "ground_state": {"method": "r²SCAN", "program": "dft", "energy_above_hull_meV_per_atom": 31, "magnetic_order": "ferromagnetic", "kind_of_order_is_decided_in_this_method": false}, "notes_on_the_results": {"notes": ["The free electrons' plasma energy is 3.97 eV (4.0 across c and 3.9 along c). The mean ε₁ first rises through zero at 1.73 eV, but with an ε₂ of 9.3 that is too damped to count as a plasmon. The lowest zero that is sharp, or has little loss, is the plasmon at 13.59 eV.", "Up to 8 eV, the mean ε₂ of the transitions between bands has a local peak of 16 at 3.7 eV. It is already over 1 at 0.3 eV, the lowest energy that is looked at, so no onset is given. A clear window, in which it stays under 1 just above the plasmon, is looked for only where the plasmon lies under 5 eV.", "At 633 nm, depending on the polarisation, it reflects 36% across c and 41% along c, a contrast of 5 points.", "Between 0.5 and 5 eV, a small sphere of it in water absorbs with its most prominent peak at 1.68 eV, where its cross-section for each volume is 19 μm² per μm³ and ε is −2.8 + 8.4i for the polarisation that absorbs most. By 5 eV that cross-section has risen further, to 49. The sphere's plasmon needs ε₁ near −3.5 and a small ε₂.", "From 1.59 eV to 1.80 eV, ε₁ is negative for one polarisation and positive for another, and that is the widest of several such stretches. But to count as hyperbolic it has to be larger in size than ε₂ in both, and no such range is 0.05 eV wide. Within that stretch it comes nearest at 1.71 eV, where ε is −2.1 + 8.4i across c and 2.7 + 11i along c.", "The remaining notes are on the crystal's structure and ground state.", "The magnetic order is undecided, since the lowest states are too close to rank with confidence. DFT often gives a metal weak moments that the real one lacks, so this one's may not be real."]}, "run_times": {"this_property": ["r²SCAN single point with independent-particle optics (8 atoms, 864 k-points, 132 bands, k·p interpolation between the k-points, spin-polarised): 3.1 min on 16 vCPUs (Intel Xeon)."]}}